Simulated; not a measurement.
{"formula": "SrSiO3", "space_group": "P2_1/c", "property": "point defect", "of": {"defect": "Cl on O's site", "site": ["O", "4e", 0.3979, 0.629, 0.5471]}, "method": {"name": "DD-RSH-CAM supercell at one k-point, with the atoms held where r²SCAN left them after a search in PBEsol, and corrected for its size", "program": "VASP 6.6.1, with our DFT code for the band gap and the permittivities, and pydefect 0.10.1 for the correction", "known_error": "Seventeen donors' levels were 0.19 eV from measured ones on average, but the six deeper than 0.1 eV were 0.4 off and the worst 1.7."}, "notes": ["VASP then ran DD-RSH-CAM on four of the defect's structures and on the perfect cell, with the atoms held. Those are the states that were stable in r²SCAN or might become so, and the hybrid hasn't tested any other charge. The valence-band top is the perfect cell's highest level, moved by r²SCAN's step from its k-point to the true top, and the gap of 8.8 eV is DD-RSH-CAM's by our DFT code. DD-RSH-CAM's share of exact exchange falls from 100% at short range to 35% at long range, which is the inverse of the crystal's electronic permittivity, and is half way between at 0.3 Å.", "In our tests on nine oxides of Zn, Cd or main-group metals, DD-RSH-CAM's gap was always wider than the measured one, by 0.7 eV on average. So this gap may be too wide, and levels may lie nearer one edge or both than is given.", "The remaining notes are on the crystal's structure and ground state.", "The measured crystal that matches it was made under high pressure, and may be only metastable at normal pressure.", "A real form can lie above another if it is made at high pressure or temperature. DFT can also misrank two forms, as r²SCAN puts rutile above anatase, and hcp Co above bcc.", "The gap in r²SCAN is typically 20 to 30% too narrow, by our tests."], "caution": "Some of these results are doubtful; see the notes after them.", "structure": {"cell": {"a": 7.476, "b": 6.079, "c": 13.487, "beta": 117}, "sites": [["Sr", "4e", 0.2151, 0.0994, 0.1256], ["Sr", "4e", 0.2565, 0.5907, 0.3404], ["Si", "4e", 0.1586, 0.0881, 0.4081], ["Si", "4e", 0.4505, 0.6498, 0.1183], ["O", "4e", 0.0122, 0.6163, 0.8529], ["O", "4e", 0.0564, 0.176, 0.8997], ["O", "4e", 0.3072, 0.0898, 0.3441], ["O", "4e", 0.318, 0.0596, 0.5422], ["O", "4e", 0.3979, 0.629, 0.5471], ["O", "4e", 0.4333, 0.6737, 0.2312]], "relaxed_in": "r²SCAN", "starting_structure": "a measured one from the Crystallography Open Database"}, "values": {"host_band_gap_eV": 8.76, "stable_charges": [1, -1], "transition_levels": [{"charges": "+1/-1", "above_valence_band_eV": 6.97, "below_conduction_band_eV": 1.79}]}, "ground_state": {"method": "r²SCAN", "program": "our DFT code", "energy_above_hull_meV_per_atom": 26, "magnetic_order": "none"}, "notes_on_the_results": {"notes": ["Charges from +1 to −1 were calculated, in a supercell of 80 atoms whose images lie 9.6 Å apart. There, at one mean-value k-point, away from Γ, VASP relaxed 13 defect structures with PBEsol, and then, with r²SCAN, the best at each charge that the defect held. A relaxation stops, often at its first step in the second functional, once it is predicted to gain under 4 meV more in the first or 8 meV in the second, and that gain is counted. One that runs out of steps may have up to 50 meV left. The size correction (after Kumagai and Oba) uses a static permittivity of 7.5 to 10.2 by axis. Of three sites it is on the one that is lowest at a charge of +1, by 0.08 and 1.66 eV in PBEsol. Its other charges were started only there, and on another site its levels may differ. Of the six sites that O has, only three were calculated.", "As the Fermi level rises through the gap, the defect's charge goes from +1 to −1. (+1/−1) lies 6.97 eV above the valence-band top and 1.79 eV below the conduction-band bottom. It takes more than one electron at once (negative U), and there the charge 0 lies 0.69 eV higher.", "Counting from the valence-band top, the study from r²SCAN's energies, in HSE06's gap of 6.5 eV, has (+1/0) at 5.09 eV; (0/−1) unsettled at 5.50 eV. That puts (+1/0) 1.41 eV below HSE06's conduction-band bottom. That study's energy at a charge of 0 isn't plain r²SCAN's, whose self-interaction tends to spread a carrier. The trapped electron's energy is taken from its orbital, as calculated in the same structure without that carrier. Not all of that study's levels are settled.", "At a charge of +1, it has 1 Si at 2.08 Å and 3 Sr at 2.80 to 2.94 Å, where O had 1 Si at 1.59 Å and 3 Sr at 2.50 to 2.68 Å, and lies 0.3 Å off the site. At a charge of −1, it has 3 Si at 2.56 to 2.73 Å, 3 Sr at 2.66 to 3.47 Å and 6 O at 2.71 to 2.94 Å, where O had 1 Si at 1.59 Å, 1 Sr at 2.50 Å and 2 O at 2.67 Å, and lies 2.8 Å off the site, and 3 O atoms have moved 0.7 to 0.8 Å off their sites.", "At a charge of −1, DD-RSH-CAM leaves a force of 0.9 eV/Å, net of any in the perfect cell, on an atom, so that state might gain up to some tenths of an eV by relaxing. With self-interaction taken out, the study in r²SCAN traps an electron 1.41 eV from the conduction-band bottom, at a charge of 0. Methods can differ by half an eV or more on such a carrier, even on one structure.", "At a charge of −1 it has moved so far that it is really an interstitial beside a vacancy. Only the nearest neighbours are listed, so longer bonds may be left out.", "The remaining notes are on the crystal's structure and ground state.", "The crystal lies 26 meV per atom above another structure of this formula, a measured one (COD 2006166) in space group C2/c."]}, "run_times": {"this_property": ["Our DFT code, r²SCAN DFPT permittivity and Born charges with their ground state (40 atoms, 18 k-points, further k-points of its own for the field's response): 40 s on 16 vCPUs (AMD EPYC).", "Our DFT code, RPA@r²SCAN dielectric matrix at one q-point with its ground state (40 atoms, 2 k-points, 2,278 empty bands, 100 eV screening cutoff): 3.0 min on 16 vCPUs (Intel Xeon).", "Our DFT code, DD-RSH-CAM single point (40 atoms, 12 k-points): 4.3 min on 16 vCPUs (Intel Xeon).", "Our DFT code, DD-RSH-CAM's screened stand-in single point with band energies (40 atoms, 12 k-points, bands at 1 k-point): 1.8 min on 16 vCPUs (AMD EPYC).", "Our DFT code, r²SCAN single point (40 atoms, 18 k-points): 12 s on 4 vCPUs (AMD EPYC 9R45).", "Our DFT code, HSE06 single point with band energies (40 atoms, 12 k-points, bands at 1 k-point): 93 s on 16 vCPUs (Intel Xeon).", "Our DFT code, r²SCAN single point with band energies (40 atoms, 36 k-points, bands at 4 k-points): 27 s on 4 vCPUs (Intel Xeon 6975P-C).", "Our DFT code, r²SCAN DFPT Γ-point phonons, permittivity and Born charges with their ground state (40 atoms, 18 k-points, further k-points of its own for the field's response): 2.2 min on 16 vCPUs (AMD EPYC).", "pydefect, finite-size charge corrections, 19 runs: 2 to 4 s each on 4 vCPUs, summing to 50 s.", "Its runs, timed or not, include those on the perfect crystal, and the semilocal search for the defect's structures."]}}